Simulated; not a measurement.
{"formula": "C2H3AgN6O2", "space_group": "P2_1/c", "property": "band gap", "method": {"name": "HSE06, without phonons or spin–orbit coupling, but for the values that name the coupling", "program": "dft", "known_error": "In our tests on 80 compounds of Cu or Ag, HSE06 missed the measured gap by 0.35 eV on average, and was usually too narrow."}, "notes": ["HSE06's band edges were sought on its k-mesh, at points where the ground state's bands lie at or near their edges, and where its own levels pointed to a narrower gap. So a place that symmetry doesn't fix is usually taken from those bands, and is only rough.", "Coordinates of k are in the reciprocal axes of the conventional cell."], "structure": {"cell": {"a": 10.647, "b": 8.397, "c": 6.208, "beta": 102.26}, "sites": [["Ag", "4e", 0.0357, 0.0558, 0.2248], ["C", "4e", 0.2555, 0.5065, 0.237], ["C", "4e", 0.483, 0.088, 0.7548], ["O", "4e", 0.0952, 0.737, 0.0712], ["O", "4e", 0.2358, 0.5891, 0.7356], ["N", "4e", 0.1437, 0.0701, 0.7264], ["N", "4e", 0.1731, 0.2271, 0.7401], ["N", "4e", 0.2045, 0.7304, 0.686], ["N", "4e", 0.2942, 0.2502, 0.7546], ["N", "4e", 0.2921, 0.6607, 0.2575], ["N", "4e", 0.3476, 0.1064, 0.7533], ["H", "4e", 0.4592, 0.65, 0.6044], ["H", "4e", 0.5058, 0.5382, 0.2641], ["H", "4e", 0.5035, 0.1373, 0.604]], "relaxed_in": "r²SCAN+rVV10", "starting_structure": "a measured one from the Crystallography Open Database"}, "values": {"band_gap_eV": 3.79, "gap_type": "indirect, but nearly direct", "valence_top_at": "near k = (0.5, 0.25, 0)", "conduction_bottom_at": "Γ", "least_direct_gap_eV": 3.82, "least_direct_gap_at": "Γ", "band_gap_with_spin_orbit_eV": 3.76}, "ground_state": {"method": "r²SCAN+rVV10", "program": "dft", "energy_above_hull_meV_per_atom": 533, "band_gap_eV": 2.53, "magnetic_order": "none"}, "notes_on_the_results": {"notes": ["The gap with spin–orbit coupling is HSE06's, less the 0.03 eV that the coupling takes from the gap in r²SCAN on this structure."]}, "run_times": {"this_property": ["HSE06 single point with band energies (56 atoms, 24 k-points, bands at 5 k-points): 43 s on 32 vCPUs (AMD EPYC).", "r²SCAN single point, 2 runs (56 atoms): 8 s (24 k-points) and 20 s (72 k-points) on 16 vCPUs (AMD EPYC).", "r²SCAN single point with band energies, 2 runs (56 atoms, 24 k-points): 17 s (bands at 22 k-points) and 18 s (bands at 54 k-points) on 16 vCPUs (AMD EPYC).", "r²SCAN+SOC single point with band energies (56 atoms, 24 k-points, with a search for the band edges over many further k-points): 33 s on 16 vCPUs (AMD EPYC).", "Together these used 49 vCPU-minutes.", "Of these, the runs added for a study of the band edges with spin–orbit coupling (methods run: r²SCAN, r²SCAN+SOC) used 26 vCPU-minutes.", "A calculation may also rest on runs that weren't added for it."]}}